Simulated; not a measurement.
{"formula": "TlMn2InBr8", "space_group": "C2/m", "property": "orbital make-up of the electronic states", "method": {"name": "r²SCAN+U+rVV10 (U = 1.7 eV on Mn), with Löwdin's projections of the states", "program": "our DFT code", "known_error": "In our tests on eleven compounds of Cr to Ni, VASP's U, which acts on other orbitals than our DFT code's, gave the d states 1 to 9 points more of the valence edge, in one made the lowest empty state another band's, and moved the d states' centre up by up to 0.4 eV and the anion's p down by up to 0.6 in the five where those were compared, while another choice of orbitals often changes a share by 10 to 60% of itself."}, "notes": ["Our DFT code projects the states on free atoms' orbitals, made orthogonal by Löwdin's method, and our own script averages over energy, so counts and shares are approximate.", "A shell's centre is the mean energy of the middle 80% of its filled states, over all its element's atoms, and its marks are the means around their 10% and 90% points. Its count includes its share of the bonds, so a formally empty shell has one too.", "Energies are from the valence-band top, and states are counted down to −12 eV, or −17 for Tl 6s, Tl 6p, In 5s, In 5p and Br 4p. A shell may have gaps between its marks, so its centre is a mean and needn't be a level. Weight in a distant band can pull a mark far out, and the centre too.", "The U lowers the filled states of the shell that it acts on and raises the empty ones, so these figures depend on its size.", "The shares of the highest filled and the lowest empty state are means over any states that are degenerate with them. Those within 0.3 eV can differ, since a flatter band nearby can outweigh that state.", "The rest of the states lies in shells that aren't named, such as most elements' outer s, or in no orbital, as between the atoms. Most metals' empty p shells aren't projected on, so their neighbours' counts and shares take in part of that weight.", "These states are calculated without spin–orbit coupling, which would split Br 4p, In 5p and Tl 6p.", "The remaining notes are on the crystal's structure and ground state.", "In our tests on five chlorides and bromides, the gap in r²SCAN with a U was up to 1.5 eV too narrow.", "r²SCAN+U+rVV10 can choose the wrong magnetic order, or give one to a crystal that really has none."], "structure": {"cell": {"a": 10.701, "b": 7.624, "c": 9.412, "beta": 97.26}, "sites": [["Tl", "2a", 0, 0, 0], ["Mn", "4i", 0.3779, 0, 0.7249], ["In", "2c", 0, 0, 0.5], ["Br", "4i", 0.2452, 0, 0.4817], ["Br", "4i", 0.3094, 0, 0.961], ["Br", "8j", 0.0341, 0.244, 0.7105]], "relaxed_in": "r²SCAN+U+rVV10 (U = 1.7 eV on Mn)", "starting_structure": "a calculated one from the Alexandria database"}, "values": {"filled_shells": {"Tl 6s": {"electrons_per_atom": 2.0, "centre_eV": -3.35, "lower_mark_eV": -4.4, "upper_mark_eV": -0.5}, "Tl 6p": {"electrons_per_atom": 0.7, "centre_eV": null, "lower_mark_eV": null, "upper_mark_eV": -0.8}, "Mn 3d": {"electrons_per_atom": 5.2, "centre_eV": -3.2, "lower_mark_eV": -4.1, "upper_mark_eV": -1.0}, "In 5s": {"electrons_per_atom": 0.9, "centre_eV": -6.41, "lower_mark_eV": -14.1, "upper_mark_eV": -4.3}, "In 5p": {"electrons_per_atom": 1.5, "centre_eV": null, "lower_mark_eV": null, "upper_mark_eV": -2.3}, "Br 4p": {"electrons_per_atom": 5.5, "centre_eV": -1.86, "lower_mark_eV": -3.9, "upper_mark_eV": -0.5}}, "shares_within_0.3_eV_of_the_valence_band_top_percent": {"Br 4p": 86, "Mn 3d": 7, "Tl 6s": 5, "Tl 6p": 1, "the rest": 1}, "shares_within_0.3_eV_of_the_conduction_band_bottom_percent": {"In 5s": 44, "Br 4p": 37, "Mn 3d": 8, "Tl 6p": 1, "the rest": 11}, "shares_of_the_highest_filled_state_percent": {"Br 4p": 82, "Tl 6s": 9, "Mn 3d": 8, "the rest": 1}, "shares_of_the_lowest_empty_state_percent": {"In 5s": 43, "Br 4p": 36, "Mn 3d": 11, "the rest": 10}}, "ground_state": {"method": "r²SCAN+U+rVV10", "program": "our DFT code", "energy_above_hull_meV_per_atom": 95, "magnetic_order": "antiferromagnetic"}, "notes_on_the_results": {"notes": ["Part of Tl 6p lies far down, among the s bands, which pull its lower mark down to −14.2 eV, and can pull its centre too, which comes out at −4.00 eV, so neither is given as a value.", "Part of In 5p lies far down, among the s bands, which pull its lower mark down to −14.5 eV, and can pull its centre too, which comes out at −7.07 eV, so neither is given as a value."]}, "run_times": {"this_property": ["Our DFT code, r²SCAN+U+rVV10 single point with density of states (24 atoms, 36 k-points, 270-point k-mesh for the density of states, spin-polarised): 2.2 min on 16 vCPUs (AMD EPYC)."]}}